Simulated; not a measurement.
{"formula": "Sm3MnAlS7", "space_group": "P6_3", "property": "band gap and magnetic moments under pressure", "method": {"name": "r²SCAN, from cells of slightly less and more volume with the shape and atoms relaxed, at 0 K", "program": "our DFT code", "known_error": "In our tests of r²SCAN on nine mostly stiff crystals without moments, the gap's dE/d ln V was on average 1.0 eV from the measured one and its dE/dP 7 meV per GPa, though a soft crystal's error per GPa can be many times that, and those tests say nothing of a magnet's slopes; none of those tests used our PAW files with 4f in the core."}, "notes": ["With 4f held in the core, the band edges are those of the other electrons, and the real crystal may have a 4f level between them.", "The remaining notes are on the crystal's structure and ground state.", "Sm is calculated as trivalent, with its 4f electrons held in the core, so their moment and levels are left out. Its PAW file is pslibrary's, regenerated with an added f projector that was set by agreement with VASP.", "Sm's empty 4f level may really lie below the conduction band, and narrow the gap.", "r²SCAN can choose the wrong magnetic order, or give one to a crystal that really has none."], "caution": "The crystal's structure or ground state is in some doubt; see the notes after the results.", "structure": {"cell": {"a": 9.856, "c": 6.156}, "sites": [["Sm", "6c", 0.15, 0.3784, 0], ["Mn", "2a", 0, 0, 0.3104], ["Al", "2b", "1/3", "2/3", 0.4221], ["S", "2b", "1/3", "2/3", 0.784], ["S", "6c", 0.0954, 0.5745, 0.2715], ["S", "6c", 0.0991, 0.2397, 0.5751]], "relaxed_in": "r²SCAN", "starting_structure": "a calculated one from the Materials Project"}, "values": {"gap_slope_with_pressure_meV_per_GPa": -16.5, "gap_slope_with_log_volume_eV": 1.05, "least_direct_gap_slope_with_log_volume_eV": 1.18, "log_moment_slope_with_log_volume": 0.16, "hydrostatic_bulk_modulus_GPa": 63.8}, "ground_state": {"method": "r²SCAN", "program": "our DFT code", "energy_above_hull_meV_per_atom": 0, "band_gap_eV": 1.86, "magnetic_order_without_4f_moments": "antiferromagnetic"}, "notes_on_the_results": {"notes": ["With 2% less and more volume (steps of 0.02 in ln V), and the shape and atoms relaxed, in the same magnetic order, the pressure changes by +1.33 and −1.23 GPa, which is a bulk modulus of 63.8 GPa. Each 1% of volume changes a by 0.30% and c by 0.41%.", "The r²SCAN gap changes by −21 meV when squeezed and by +21 meV when stretched, so dE/d ln V is 1.05 eV and dE/dP is −16.5 meV per GPa.", "The least direct gap changes by −27 meV when squeezed and by +21 meV when stretched, so its dE/d ln V is 1.18 eV and its dE/dP is −18.5 meV per GPa.", "The integral of the spin density's size, which is 0.39 μB per atom, changes by −0.32% when squeezed and by +0.31% when stretched, so d ln m/d ln V is 0.16.", "The remaining notes are on the crystal's structure and ground state.", "Without a U, the gap in r²SCAN of a compound with moments on an open d shell can be several times too narrow."]}, "run_times": {"this_property": ["Our DFT code, r²SCAN relaxation in a fixed cell, 5 runs (24 atoms, 96 k-points, spin-polarised): from 40 s (1 step) to 1.9 min (5 steps) on 16 vCPUs (AMD EPYC), summing to 5.9 min.", "Our DFT code, r²SCAN single point with band energies, 3 runs (24 atoms, 96 k-points, spin-polarised): from 50 s (bands at 42 k-points) to 57 s (bands at 44 k-points) on 16 vCPUs (AMD EPYC), summing to 2.7 min.", "Together these used 2.3 vCPU-hours."]}}